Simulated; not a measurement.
{"formula": "La3Fe2O10", "space_group": "C2/m", "property": "relaxed structure and formation energy", "method": {"name": "r²SCAN+U (U = 2.5 eV on Fe)", "program": "dft", "known_error": "On oxides and halides with a U in our tests, it missed measured formation enthalpies by 0.03 eV per atom and volumes by 1% on average. Its competing phases and elements may have used any of our builds. Put on one zero, their energies agreed within 0.13 meV per atom in nine of ten, but about one magnetic run in fifty ended in another state."}, "notes": ["A learned potential took the relaxation's first steps, and DFT finished it. No distortion of lower symmetry was looked for, except any that an order of spins or orbitals brings, so the crystal may be unstable against one.", "The hull is built from a list of measured and predicted phases of these elements, in the same method. Most of those were relaxed by a learned potential and then loosely by DFT, which in a few left the potential's cell as it was.", "The energies of the metals with a U, and of O₂, F₂ and Cl₂, each have a shift that is fitted to measured formation enthalpies.", "A label such as La1 counts that element's sites, in the structure's order.", "The formation energy is relative to double hcp La, Fe's fitted energy and O₂'s fitted energy.", "Our list of phases has no other structure of this formula, so none was compared.", "r²SCAN+U can choose the wrong magnetic order, or give one to a crystal that really has none."], "caution": "Some of these results are doubtful; see the notes after them.", "values": {"formation_energy_eV_per_atom": -2.413, "energy_above_hull_meV_per_atom": 134, "band_gap_eV": 0.0, "states_at_fermi_level_per_eV_per_atom": 0.22, "unenhanced_sommerfeld_coefficient_mJ_per_K2_per_mol_of_atoms": 0.52, "density_g_per_cm3": 5.94, "volume_Å3_per_atom": 12.84, "magnetic_order": "ferromagnetic", "kind_of_order_is_decided_in_this_method": true, "net_moment_μB_per_formula_unit": 7.0, "dimensions_of_bonding": 3, "is_polar": false, "nearest_neighbours_Å": {"Fe–O": 1.82, "La–O": 2.39}, "neighbours": {"La1": "8 O (2 at 2.39, 4 at 2.54 and 2 at 2.74 Å) [LaO₈ cube; 2 more O at 3.55 Å]", "La2": "8 O at 2.41 to 2.67 Å [2 more O at 3.07 Å]", "Fe": "6 O at 1.82 to 1.87 Å [FeO₆ octahedron, angles 84 to 96°]", "O1 and O4": "1 Fe at 1.82 to 1.85 Å and 3 La at 2.39 to 2.67 Å", "O2": "1 Fe at 1.83 Å and 2 La at 2.44 Å", "O3": "2 Fe at 1.87 Å (95° apart) and 1 La at 2.74 Å"}, "shortest_distances_of_other_pairs_Å": {"Fe–Fe": 2.77, "La–Fe": 3.29, "La–La": 3.86}, "lowest_mixture_of_other_formulas": [{"formula": "LaFeO3", "space_group": "Pnma", "share_of_atoms": 0.667, "formation_energy_eV_per_atom": -2.848, "structure_is_from": "the Materials Project"}, {"formula": "La2O2(O2)", "space_group": "C2/m", "share_of_atoms": 0.2, "formation_energy_eV_per_atom": -3.24, "structure_is_by_analogy": true}, {"formula": "O2", "share_of_atoms": 0.133}], "energy_above_that_mixture_meV_per_atom": 134}, "structure": {"cell": {"a": 7.715, "b": 7.734, "c": 7.117, "beta": 114.9}, "sites": [["La", "2a", 0, 0, 0], ["La", "4h", 0, 0.2504, 0.5], ["Fe", "4i", 0.3525, 0, 0.8027], ["O", "4i", 0.0954, 0, 0.7213], ["O", "4i", 0.3212, 0, 0.5332], ["O", "4i", 0.3796, 0, 0.0768], ["O", "8j", 0.1505, 0.2623, 0.224]], "relaxed_in": "r²SCAN+U (U = 2.5 eV on Fe)", "before_relaxation": {"source": "a guess, made by putting other elements into another crystal's structure, and relaxing or resizing it with learned potentials", "space_group": "C2/m", "cell": {"a": 7.73, "b": 7.723, "c": 7.037, "beta": 114.8}, "sites": [["La", "2a", 0, 0, 0], ["La", "4h", 0, 0.2514, 0.5], ["Fe", "4i", 0.3542, 0, 0.8008], ["O", "4i", 0.0988, 0, 0.7235], ["O", "4i", 0.3235, 0, 0.5291], ["O", "4i", 0.3826, 0, 0.0779], ["O", "8j", 0.1489, 0.2622, 0.223]]}}, "notes_on_the_results": {"notes": ["The states at the Fermi level are averaged over about 0.1 eV. Its bands overlap so little that this average may be what gives it most of them, so they and the Sommerfeld coefficient are only rough.", "Through its 8 O, La1 shares edges with 4 La and 2 Fe, and corners with 4 La and 6 Fe. Through its 8 O, La2 shares edges with 6 La and 4 Fe, and corners with 2 La. Through its 6 O, Fe shares edges with 5 La and 1 Fe, and corners with 3 La.", "The relaxed crystal is itself among the listed phases, one built by analogy with a form of La₃Os₂O₁₀.", "Occupations of the d shells' natural orbitals, out of 1 for each spin, with U = 2.5 eV on Fe: Fe, majority 0.99 × 3, 0.66, 0.65 and minority 0.45, 0.44, 0.25, 0.23, 0.20.", "The electrons with a U may settle in several states, and this is the lowest that a search found in this cell.", "It has no gap, as the valence and conduction bands overlap, by at least 0.11 eV.", "The crystal comes out as a metal with its U, which suits insulators: a U favours moments, and an order of charges or orbitals that would open a gap can be missed."]}, "run_times": {"relaxation_and_ground_state": ["The learned potential PET-OMat, first guess at the structure, which DFT may not use (15 atoms): 8 s on 4 vCPUs (Intel Xeon).", "r²SCAN+U single point, 18 runs (15 atoms): from 11 s (32 k-points, spin-polarised, light settings) to 38 s (96 k-points, spin-polarised, light settings) on 4 vCPUs (AMD EPYC), summing to 5.8 min.", "r²SCAN+U single point, 21 runs (spin-polarised): from 10 s (15 atoms, 96 k-points, light settings) to 52 s (30 atoms, 242 k-points) on 16 vCPUs, summing to 8.5 min.", "r²SCAN+U search for the lowest filling of the orbitals, 2 runs (15 atoms, spin-polarised, light settings): 13 s (12 k-points) and 48 s (18 k-points) on 4 vCPUs (AMD EPYC).", "r²SCAN+U relaxation, 3 runs (spin-polarised): from 31 s (15 atoms, 243 k-points, 7 steps) to 1.7 min (15 atoms, 243 k-points, 11 steps) on 16 vCPUs (AMD EPYC), summing to 3.0 min.", "r²SCAN+U single point with band energies, 5 runs (15 atoms, 484 k-points, spin-polarised): from 25 s (bands at 51 k-points) to 52 s (bands at 364 k-points) on 16 vCPUs (AMD EPYC), summing to 2.6 min.", "Together these used 4.2 vCPU-hours."]}}